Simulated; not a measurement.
{"formula": "La4RuGe3", "space_group": "Pmm2", "property": "orbital make-up of the electronic states", "method": {"name": "r²SCAN, with Löwdin's projections of the states", "program": "our DFT code", "known_error": "In our tests on 61 crystals, our DFT code and VASP agreed within 0.05 eV on a centre and 1 point on a share nine times in ten, but another choice of orbitals often changes a share by 10 to 60% of itself, and typically moves a centre by 0.1 eV, or by 0.3 for an early metal's d and 0.7 for a metal's p."}, "notes": ["Our DFT code projects the states on free atoms' orbitals, made orthogonal by Löwdin's method, and our own script averages over energy, so counts and shares are approximate.", "A shell's centre is the mean energy of the middle 80% of its filled states, over all its element's atoms, and its marks are the means around their 10% and 90% points. Its count includes its share of the bonds, so a formally empty shell has one too.", "Energies are from the Fermi level, and states are counted down to −12 eV, or −17 for La 5d, Ge 4s and Ge 4p. A shell may have gaps between its marks, so its centre is a mean and needn't be a level. Weight in a distant band can pull a mark far out, and the centre too.", "Densities of states are of both spins, and are converged to about 5%, except beside narrow peaks and in dips. Those at the Fermi level are averaged over about 0.1 eV, so beside a steep edge they take in its tail.", "The rest of the states lies in shells that aren't named, such as most elements' outer s, or in no orbital, as between the atoms. Most metals' empty p shells aren't projected on, so their neighbours' counts and shares take in part of that weight.", "The d shell of La is wide enough to take in part of the neighbours' states, so its weight in the filled states and at the Fermi level can be too high.", "The f shell of La is empty in the free atom, so its count is mixed in from other states, and its weight in the filled states and at the Fermi level depends much on the projection.", "The remaining notes are on the crystal's structure and ground state.", "r²SCAN can give a metal moments that are too large, or that the real one lacks, and can choose the wrong order."], "caution": "The crystal's structure or ground state is in some doubt; see the notes after the results.", "structure": {"cell": {"a": 4.23, "b": 4.562, "c": 10.834}, "sites": [["La", "1a", 0, 0, 0], ["La", "1b", 0, 0.5, 0.4546], ["La", "1c", 0.5, 0, 0.687], ["La", "1d", 0.5, 0.5, 0.1877], ["Ru", "1a", 0, 0, 0.2209], ["Ge", "1b", 0, 0.5, 0.7524], ["Ge", "1c", 0.5, 0, 0.3839], ["Ge", "1d", 0.5, 0.5, 0.9019]], "relaxed_in": "r²SCAN", "starting_structure": "a calculated one from the Alexandria database"}, "values": {"filled_shells": {"La 5d": {"electrons_per_atom": 2.1, "centre_eV": -1.92, "lower_mark_eV": -5.9, "upper_mark_eV": -0.4}, "La 4f": {"electrons_per_atom": 0.2, "centre_eV": -1.53, "lower_mark_eV": -3.6, "upper_mark_eV": -0.3}, "Ru 4d": {"electrons_per_atom": 7.4, "centre_eV": -2.05, "lower_mark_eV": -3.0, "upper_mark_eV": -0.8}, "Ge 4s": {"electrons_per_atom": 1.4, "centre_eV": -8.29, "lower_mark_eV": -10.1, "upper_mark_eV": -5.7}, "Ge 4p": {"electrons_per_atom": 2.8, "centre_eV": -2.3, "lower_mark_eV": -4.7, "upper_mark_eV": -0.7}}, "states_at_the_fermi_level_per_eV_per_atom": 0.49, "mean_states_per_eV_per_atom_in_ranges_from_the_fermi_level": {"−1.5 to 0 eV": 0.69, "−0.3 to 0 eV": 0.54, "0 to 0.3 eV": 0.58, "0 to 1.5 eV": 0.81}, "shares_at_the_fermi_level_percent": {"La 5d": 57, "Ge 4p": 18, "Ru 4d": 8, "La 4f": 7, "Ge 4s": 2, "the rest": 8}, "states_at_the_fermi_level_per_eV_per_atom_of_its_element": {"La 5d": 0.56, "La 4f": 0.065, "Ru 4d": 0.31, "Ge 4s": 0.022, "Ge 4p": 0.24}}, "ground_state": {"method": "r²SCAN", "program": "our DFT code", "energy_above_hull_meV_per_atom": 109, "magnetic_order": "antiferromagnetic", "kind_of_order_is_decided_in_this_method": false}, "notes_on_the_results": {"notes": ["Within 1.5 eV of the Fermi level the density of states, per eV and atom and averaged over about 0.1 eV, is highest (1.24) at the upper end of that range. Within 1.5 eV of the Fermi level it is lowest (0.48) at −0.05 eV.", "The remaining notes are on the crystal's structure and ground state.", "The crystal's relaxation moved far from the starting structure.", "The magnetic order is undecided, since the lowest states are too close to rank with confidence."]}, "run_times": {"this_property": ["Our DFT code, r²SCAN single point with density of states (16 atoms, 216 k-points, 720-point k-mesh for the density of states, spin-polarised): 3.5 min on 16 vCPUs (AMD EPYC)."]}}